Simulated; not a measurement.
{"formula": "Cs2SnSe2S", "space_group": "C2/m", "property": "relaxed structure and formation energy", "method": {"name": "r²SCAN+rVV10", "program": "dft"}, "notes": ["The values with spin–orbit coupling rest on a further run, with no atom moved. All the others leave it out.", "The hull is built from a list of measured and predicted phases of these elements, in the same method. Most of those were relaxed by a learned potential and then loosely by DFT, which in a few left the potential's cell as it was.", "A label such as Cs1 counts that element's sites, in the structure's order.", "The formation energy is relative to bcc Cs, grey Sn, trigonal Se and orthorhombic S₈.", "Our list of phases has no other structure of this formula, so none was compared.", "The gap in r²SCAN+rVV10 is typically 20 to 30% too narrow, by our tests."], "structure": {"cell": {"a": 14.584, "b": 7.39, "c": 10.487, "beta": 125.62}, "sites": [["Cs", "4i", 0.0826, 0, 0.3541], ["Cs", "4i", 0.297, 0, 0.1773], ["Sn", "4i", 0.3818, 0, 0.8129], ["Se", "4i", 0.1953, 0, 0.7662], ["Se", "4i", 0.3925, 0, 0.5868], ["S", "4g", 0, 0.254, 0]], "relaxed_in": "r²SCAN+rVV10", "before_relaxation": {"source": "a calculated one, made by putting other elements into a structure from the Materials Project or the Crystallography Open Database and relaxing it with the learned potential PET-OMat", "space_group": "C2/m", "cell": {"a": 15.233, "b": 7.597, "c": 10.807, "beta": 125.84}, "sites": [["Cs", "4i", 0.0831, 0, 0.3614], ["Cs", "4i", 0.3167, 0, 0.1903], ["Sn", "4i", 0.3811, 0, 0.82], ["Se", "4i", 0.2011, 0, 0.7784], ["Se", "4i", 0.3841, 0, 0.591], ["S", "4g", 0, 0.2598, 0]]}}, "values": {"formation_energy_eV_per_atom": -1.129, "energy_above_hull_meV_per_atom": 0, "cohesive_energy_eV_per_atom": 3.38, "band_gap_eV": 2.39, "gap_is_direct": true, "least_direct_gap_eV": 2.39, "density_g_per_cm3": 4.15, "volume_Å3_per_atom": 38.28, "magnetic_order": "none", "formation_energy_with_spin_orbit_eV_per_atom": -1.128, "band_gap_with_spin_orbit_eV": 2.39, "least_direct_gap_with_spin_orbit_eV": 2.39, "dimensions_of_bonding": 3, "is_polar": false, "nearest_neighbours_Å": {"Sn–Se": 2.47, "Sn–S": 2.49, "Cs–Se": 3.47}, "neighbours": {"Cs1": "5 Se at 3.47 to 3.73 Å and 2 S at 3.68 Å [distorted CsSe₅S₂ pentagonal bipyramid]", "Cs2": "5 Se at 3.65 to 3.73 Å and 2 S at 4.05 Å [2 more S at 4.68 Å]", "Sn": "2 Se at 2.47 Å and 2 S at 2.49 Å [SnSe₂S₂ tetrahedron, angles 94 to 119°]", "Se1": "1 Sn at 2.47 Å and 5 Cs at 3.47 to 3.73 Å", "Se2": "1 Sn at 2.47 Å and 5 Cs (1 at 3.66, 2 at 3.68 and 2 at 3.73 Å)", "S": "2 Sn at 2.49 Å (86° apart) and 4 Cs (2 at 3.68 and 2 at 4.05 Å)"}, "shortest_distances_of_other_pairs_Å": {"Sn–Sn": 3.39}, "lowest_mixture_of_other_formulas": [{"formula": "Cs2SnSe3", "space_group": "C2/m", "share_of_atoms": 0.5, "formation_energy_eV_per_atom": -1.111, "structure_is_from": "the Materials Project"}, {"formula": "Cs2SnSeS2", "space_group": "C2/m", "share_of_atoms": 0.5, "formation_energy_eV_per_atom": -1.148, "structure_is_from": "OQMD"}], "energy_above_that_mixture_meV_per_atom": 0}, "notes_on_the_results": {"notes": ["DFT reaches this structure both by itself and after a learned potential has taken the relaxation's first steps. No distortion of lower symmetry was looked for, except any that an order of spins or orbitals brings, so the crystal may be unstable against one.", "Through its 2 Se and 2 S, Sn shares an edge with 1 Sn. That count leaves out Cs.", "The relaxed crystal is itself among the listed phases, one from OQMD.", "No moments survive from a start with parallel spins.", "The band gap is direct, at Γ."], "on_the_method": {"known_error": "On compounds with a large volume per atom in our tests, it missed measured formation enthalpies by 0.06 eV per atom and volumes by 1.7% on average. Its competing phases and elements may have used any of our builds. Put on one zero, their energies agreed within 0.13 meV per atom in nine of ten, but about one magnetic run in fifty ended in another state."}}, "run_times": {"relaxation_and_ground_state": ["The learned potential PET-MAD, first guess at the structure, which DFT may not use (12 atoms): 13 s on 4 vCPUs (AMD EPYC).", "r²SCAN+rVV10 single point, 3 runs (12 atoms): from 14 s (16 k-points) to 31 s (24 k-points, spin-polarised) on 4 vCPUs (Intel Xeon), summing to 74 s.", "r²SCAN+rVV10 relaxation, 3 runs (12 atoms): from 10 s (24 k-points, 7 steps) to 10 s (96 k-points, 2 steps) on 16 vCPUs (Intel Xeon), summing to 30 s.", "r²SCAN+rVV10 single point with band energies (12 atoms, 24 k-points, bands at 65 k-points): 15 s on 16 vCPUs (Intel Xeon).", "r²SCAN+rVV10 single point with band energies (12 atoms, 24 k-points, bands at 5 k-points): 16 s on 4 vCPUs (Intel Xeon).", "r²SCAN+rVV10+SOC single point with band energies (12 atoms, 16 k-points, bands at 8 k-points): 19 s on 16 vCPUs (Intel Xeon).", "Together these used 24 vCPU-minutes."]}}